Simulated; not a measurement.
{"formula": "Cd2TeSe", "space_group": "P-4m2", "property": "vacancy", "of": {"defect": "Te vacancy", "charge": 0}, "method": {"name": "r²SCAN+rVV10 supercell, relaxed in a fixed cell", "program": "dft", "known_error": "In 25 pure metals the vacancy's energy was 0.3 eV from the measured one on average and up to 1.1 eV off, and five vacancies other than O's in compounds with a gap were 0.2 to 1.1 eV too low; no alloy or metallic compound was checked, and of magnetic compounds only two oxides, whose O vacancies were 0.3 and 0.9 eV too high."}, "notes": ["It is in a supercell of 64 atoms that repeats every 12.6 Å.", "In the compound the chemical potential of Te is at most its element's, and wherever it is lower, the vacancy costs less by as much.", "Only the neutral defect was calculated, though in a crystal with a gap a charged one may cost less.", "The values leave out spin–orbit coupling.", "The remaining notes are on the crystal's structure and ground state.", "Without spin–orbit coupling, a narrow gap in r²SCAN+rVV10 of a compound of Sb, Te, Hg or Tl can be too wide as well as too narrow.", "With spin–orbit coupling a gap in r²SCAN+rVV10 is usually too narrow, so it needn't be nearer the real one than the gap without."], "caution": "Some of these results are doubtful; see the notes after them.", "values": {"formation_energy_with_its_atom_put_in_its_element_eV": 2.7, "the_same_with_no_atom_moved_eV": 3.32, "element_as": "trigonal Te (space group P3_121)", "change_of_net_moment_muB": 0.0}, "structure": {"cell": {"a": 4.47, "c": 6.284}, "sites": [["Cd", "2g", 0, 0.5, 0.2679], ["Te", "1a", 0, 0, 0], ["Se", "1c", 0.5, 0.5, 0.5]], "relaxed_in": "r²SCAN+rVV10", "starting_structure": "a calculated one from the Materials Project"}, "ground_state": {"method": "r²SCAN+rVV10", "program": "dft", "energy_above_hull_meV_per_atom": 15, "magnetic_order": "none"}, "notes_on_the_results": {"notes": ["In the unrelaxed cell, electrons or holes crowd the bands, for which our own rough estimate has taken 0.43 eV off. Without such corrections, relaxing gains 1.05 eV.", "Relaxing moves the nearest atoms: 4 Cd by between 0.80 Å inwards and 0.48 Å outwards. The distances that shorten by 0.4 Å or more, to under 3.6 Å, are 1 Cd–Cd from 4.47 to 3.03 Å and 2 Cd–Cd from 4.62 to 3.23 Å.", "The crystal's gap in r²SCAN+rVV10 is 0.92 eV, and the vacancy leaves no level deep in it, and no free electrons or holes. Its filled levels lie in the valence band or near it, so any electrons that it frees lie that low, which doesn't rule out a deep donor.", "A learned potential (PET-OMat) gave DFT its first guess. It also pushed the atoms around this vacancy to look for other minima, and the lowest that it reached in that way led DFT to the form that counts. Such a search can miss a still lower one. Also relaxed: the same site from its first guess, 0.15 eV higher (its largest move is Cd's 0.66 Å and its shortest new contact is Cd–Cd at 3.38 Å)."]}, "run_times": {"this_property": ["The learned potential PET-OMat, relaxations of a supercell with a vacancy (63 atoms, 1 defect position): 49 s on 16 vCPUs (AMD EPYC).", "r²SCAN+rVV10 relaxation in a fixed cell (63 atoms, 9 k-points, 5 steps): 89 s on 16 vCPUs (AMD EPYC).", "r²SCAN+rVV10 single point, 9 runs (63 atoms): from 37 s (9 k-points) to 2.0 min (3×3×3 k-mesh) on 16 vCPUs (AMD EPYC), summing to 11 min.", "r²SCAN+rVV10 relaxation in a fixed cell, 3 runs (9 k-points): from 45 s (63 atoms, 4 steps) to 76 s (64 atoms, 5 steps) on 16 vCPUs (AMD EPYC), summing to 3.1 min.", "r²SCAN+rVV10 single point, 2 runs (4 atoms): 11 s (144 k-points) and 12 s (432 k-points) on 4 vCPUs (Intel Xeon).", "Together these used 4.4 vCPU-hours.", "Its runs, timed or not, include those on the perfect crystal, but not any shared ones behind its element's energy."]}}